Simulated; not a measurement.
{"formula": "Ag", "space_group": "Fm-3m", "property": "relaxed structure and ground state", "method": {"name": "HSEsol", "program": "dft", "in_general": "The crystal is relaxed with density functional theory in a plane-wave PAW code, using HSEsol, a hybrid of PBEsol with a quarter of exact exchange at short range, with spin. DFT starts from a learned potential's guess (PET-MAD or PET-OMat) where that lies near the starting structure, and from the starting structure too where the guess goes far. A few collinear magnetic orders are tried wherever a moment survives, and the relaxation keeps the starting symmetry unless such an order lowers it. All this is at 0 K, for perfectly ordered crystals, without zero-point energy, spin–orbit coupling, a Hubbard U or long-range dispersion forces. Here r²SCAN relaxes each crystal first and searches its magnetic orders. HSEsol then relaxes it again on a coarser k-mesh, and its energy is corrected to the usual mesh by the change that r²SCAN shows between the two. In HSE06, where we tested it, that leaves an error of about 2 meV per atom in an insulator, and up to 20 in a metal. Where both functionals give a crystal no moments and a gap of over 0.15 eV, and r²SCAN shows that the coarser mesh displaces its structure, that is corrected in the same way.", "caveats": ["HSEsol keeps HSE06's screening length, which HSE06's authors chose partly by its agreement with 13 solids' measured band gaps."]}, "notes": ["HSEsol began from r²SCAN's result, and ran on a coarser k-mesh. Its energy is corrected to the usual mesh by the change that r²SCAN shows between the two, which in a metal leaves it uncertain by 5 to 20 meV per atom."], "structure": {"cell": {"a": 4.07}, "sites": [["Ag", "4a", 0, 0, 0]], "relaxed_in": "HSEsol", "starting_structure": "a measured one from the Crystallography Open Database", "before_relaxation": {"space_group": "Fm-3m", "cell": {"a": 4.086}, "sites": [["Ag", "4a", 0, 0, 0]]}}, "values": {"volume_Å3_per_atom": 16.85, "density_g_per_cm3": 10.63, "formation_energy_eV_per_atom": 0.0, "band_gap_eV": 0.0, "magnetic_order": "none"}, "measured": ["Measured at 293 K: a = 4.086 Å (Suh et al., Journal of Materials Science, 1988; COD 9013045). The relaxed volume is 1.2% smaller."], "notes_on_the_results": {"notes": ["Relaxed Ag: space group Fm-3m, 1 atom in the primitive cell, 16.85 Å³ per atom, 10.63 g/cm³", "Neighbours: Ag has 12 Ag at 2.88 Å [cuboctahedron].", "Formation energy: 0.000 eV per atom, from fcc Ag (space group Fm-3m).", "Magnetism: no moments. No lower state with moments came from a search in r²SCAN.", "r²SCAN had relaxed the crystal to 17.30 Å³ per atom.", "Band gap (HSEsol): none, so it is a metal."]}, "run_times": {"this_calculation": ["r²SCAN single point, 5 runs (1 atom): from 1 s (8×8×8 k-mesh, spin-polarised) to 3 s (23×23×23 k-mesh) on 4 vCPUs, summing to 10 s.", "r²SCAN relaxation, 2 runs (1 atom, 4 steps): 6 s (17×17×17 k-mesh) and 6 s (23×23×23 k-mesh) on 4 vCPUs (Intel Xeon).", "HSEsol relaxation (1 atom, 14×14×14 k-mesh, 5 steps): 3.1 min on 16 vCPUs (AMD EPYC).", "Together these used 51 vCPU-minutes."]}}